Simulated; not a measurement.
{"formula": "ErBiW2O9", "space_group": "Pnma", "property": "the band gap in LAK, TASK, mTASK or HLE17, semilocal stand-ins for a hybrid", "method": {"name": "a meta-GGA made for gaps, starting from the crystal as relaxed in r²SCAN", "program": "VASP 6.6.1", "settings": {"functional": "TASK"}, "run_in": "TASK", "in_general": "Each meta-GGA is self-consistent on the ground state's structure and magnetic order, without spin–orbit coupling. Against measured gaps, our mean signed errors for s–p semiconductors and for insulators over 4.5 eV were: TASK +0.1 and −0.5 eV, mTASK +0.4 and +0.5, LAK −0.2 and −2.4, HLE17 −0.3 and −1.7, and r²SCAN −0.6 and −2.5. All were low for oxides with empty d shells, and TASK averaged −0.7 in oxides and fluorides. VASP gives the levels, and our own scripts find the band edges. Any check in GPAW calls Libxc through a wrapper of our own for LAK and HLE17, and makes some of its PAW files afresh.", "caveats": ["With Tl, Pb or Bi, TASK's gaps lay 0.9 eV over the measured ones on average in our 15 tests, partly for want of spin–orbit coupling.", "Our PAW files hold the 4f electrons of Er in the core, as those of a trivalent ion, so its 4f moments and levels are left out unless a method treats that shell by name."]}, "notes": ["With Tl, Pb or Bi, TASK's gaps lay 0.9 eV over the measured ones on average in our 15 tests, partly for want of spin–orbit coupling."], "structure": {"cell": {"a": 31.866, "b": 5.627, "c": 3.935}, "sites": [["Er", "4c", 0.1678, 0.25, 0.2371], ["Bi", "4c", 0.0277, 0.25, 0.7872], ["W", "4c", 0.2937, 0.25, 0.2957], ["W", "4c", 0.4199, 0.25, 0.7906], ["O", "4c", 0.2387, 0.25, 0.229], ["O", "4c", 0.2975, 0.25, 0.7482], ["O", "4c", 0.426, 0.25, 0.2453], ["O", "8d", 0.0292, 0.5213, 0.2383], ["O", "8d", 0.1141, 0.5012, 0.2366], ["O", "8d", 0.1788, 0.0283, 0.7326]], "relaxed_in": "r²SCAN", "starting_structure": "a calculated one from the Materials Project"}, "values": {"band_gap_in_TASK_in_eV": 3.69, "excess_of_the_least_direct_gap_over_the_band_gap_in_TASK_in_eV": 0.26}, "notes_on_the_results": {"notes": ["Band gap in TASK, by VASP, on the structure that r²SCAN gave: 3.69 eV, indirect, from a point near k = (0, 0.4, 0.5) to Γ. The least direct gap is 3.94 eV, at a point near k = (0, 0.23, 0). Here k is in the reciprocal axes of the conventional cell.", "Band gap in r²SCAN itself, by our DFT code in the ground state: 3.27 eV, indirect, from a point near k = (0, 0.4, 0.5) to Γ."]}, "run_times": {"this_calculation": ["VASP, TASK ground state and band-edge search (52 atoms, 20 k-points): 2.2 h on 16 vCPUs (AMD EPYC)."]}}